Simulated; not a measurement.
{"formula": "MgMn3Te4", "space_group": "P-4m2", "property": "orbital make-up of the electronic states", "method": {"name": "r²SCAN+rVV10, with Löwdin's projections of the states", "program": "our DFT code", "known_error": "In our tests on 61 crystals, our DFT code and VASP agreed within 0.05 eV on a centre and 1 point on a share nine times in ten, but another choice of orbitals often changes a share by 10 to 60% of itself, and typically moves a centre by 0.1 eV, or by 0.3 for an early metal's d and 0.7 for a metal's p."}, "notes": ["Our DFT code projects the states on free atoms' orbitals, made orthogonal by Löwdin's method, and our own script averages over energy, so counts and shares are approximate.", "A shell's centre is the mean energy of the middle 80% of its filled states, over all its element's atoms, and its marks are the means around their 10% and 90% points. Its count includes its share of the bonds, so a formally empty shell has one too.", "Energies are from the valence-band top, and states are counted down to −12 eV, or −17 for Te 5s and Te 5p. A shell may have gaps between its marks, so its centre is a mean and needn't be a level. Weight in a distant band can pull a mark far out, and the centre too.", "The shares of the highest filled and the lowest empty state are means over any states that are degenerate with them. Those within 0.3 eV can differ, since a flatter band nearby can outweigh that state.", "The rest of the states lies in shells that aren't named, such as most elements' outer s, or in no orbital, as between the atoms. Most metals' empty p shells aren't projected on, so their neighbours' counts and shares take in part of that weight.", "These states are calculated without spin–orbit coupling, which would split Te 5p.", "The remaining notes are on the crystal's structure and ground state.", "Without a U, the gap in r²SCAN+rVV10 of a compound with moments on an open d shell can be several times too narrow.", "With spin–orbit coupling a gap in r²SCAN+rVV10 is usually too narrow, so it needn't be nearer the real one than the gap without.", "r²SCAN+rVV10 can choose the wrong magnetic order, or give one to a crystal that really has none."], "structure": {"cell": {"a": 4.462, "c": 12.656}, "sites": [["Mg", "1a", 0, 0, 0], ["Mn", "1d", 0, 0, 0.5], ["Mn", "2f", 0.5, 0.5, 0.2537], ["Te", "2g", 0, 0.5, 0.1307], ["Te", "2g", 0, 0.5, 0.6231]], "relaxed_in": "r²SCAN+rVV10", "starting_structure": "a calculated one from the Alexandria database"}, "values": {"filled_shells": {"Mn 3d": {"electrons_per_atom": 5.4, "centre_eV": -2.64, "lower_mark_eV": -3.4, "upper_mark_eV": -0.8}, "Te 5s": {"electrons_per_atom": 1.8, "centre_eV": -10.37, "lower_mark_eV": -10.7, "upper_mark_eV": -9.3}, "Te 5p": {"electrons_per_atom": 5.1, "centre_eV": -1.9, "lower_mark_eV": -3.5, "upper_mark_eV": -0.4}}, "shares_within_0.3_eV_of_the_valence_band_top_percent": {"Te 5p": 68, "Mn 3d": 28, "the rest": 4}, "shares_within_0.3_eV_of_the_conduction_band_bottom_percent": {"Mn 3d": 75, "Te 5p": 3, "the rest": 22}, "shares_of_the_highest_filled_state_percent": {"Te 5p": 75, "Mn 3d": 22, "the rest": 4}, "shares_of_the_lowest_empty_state_percent": {"Mn 3d": 66, "Te 5p": 2, "the rest": 32}}, "ground_state": {"method": "r²SCAN+rVV10", "program": "our DFT code", "energy_above_hull_meV_per_atom": 25, "magnetic_order": "antiferromagnetic"}, "run_times": {"this_property": ["Our DFT code, r²SCAN+rVV10 single point with density of states (16 atoms, 48 k-points, 405-point k-mesh for the density of states, spin-polarised): 72 s on 16 vCPUs (AMD EPYC)."]}}